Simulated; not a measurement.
{"formula": "C18H24N2O4Pd", "space_group": "P-1", "property": "effective masses", "method": {"name": "r²SCAN+rVV10 without spin–orbit coupling or phonons, as the bare bands' conductivity masses, averaged over each edge's carriers at 300 K", "program": "The DFT code and BoltzTraP2 26.3.1"}, "notes": ["A carrier's mass is the harmonic mean over directions.", "The distance to the next band is the least at one k-point, among the states within 0.1 eV of the edge.", "A density-of-states mass gives the effective density of states at 300 K, and can lie under the conductivity mass where a band isn't parabolic.", "Values are capped at 50 mₑ. A heavier mass is only rough, and the interpolation's noise can make it far too light.", "Coordinates of k are in the reciprocal axes of the conventional cell.", "The remaining notes are on the crystal's structure and ground state.", "In a crystal of molecules, the gap in r²SCAN+rVV10 was typically 35 to 45% narrower than by G₀W₀ in our tests."], "caution": "Some of these results are doubtful; see the notes after them.", "structure": {"cell": {"a": 8.266, "b": 8.211, "c": 8.378, "alpha": 90.2, "beta": 119.18, "gamma": 116.24}, "sites": [["N", "2i", 0.2658, 0.1273, 0.2713], ["H", "2i", -0.0009, 0.2538, 0.2485], ["H", "2i", 0.071, 0.9625, 0.6928], ["H", "2i", 0.0731, 0.2534, 0.4875], ["H", "2i", 0.13, 0.5815, 0.9274], ["H", "2i", 0.1665, 0.5416, 0.7407], ["H", "2i", 0.218, 0.7593, 0.4846], ["H", "2i", 0.2189, 0.6014, 0.2294], ["H", "2i", 0.3293, 0.8909, 0.1076], ["H", "2i", 0.3863, 0.6315, 0.9781], ["H", "2i", 0.3866, 0.0964, 0.0298], ["H", "2i", 0.434, 0.366, 0.6971], ["H", "2i", 0.3989, 0.9352, 0.7996], ["Pd", "1a", 0, 0, 0], ["C", "2i", 0.0528, 0.1873, 0.361], ["C", "2i", 0.1676, 0.3386, 0.8995], ["C", "2i", 0.2126, 0.5357, 0.886], ["C", "2i", 0.2606, 0.2072, 0.4088], ["C", "2i", 0.3625, 0.7641, 0.5113], ["C", "2i", 0.3641, 0.6784, 0.3698], ["C", "2i", 0.4453, 0.3056, 0.5903], ["C", "2i", 0.4428, 0.0426, 0.153], ["C", "2i", 0.4496, 0.1384, 0.309], ["O", "2i", 0.0521, 0.2608, 0.9697], ["O", "2i", 0.2419, 0.2652, 0.8468]], "relaxed_in": "r²SCAN+rVV10", "starting_structure": "a measured one from the Crystallography Open Database"}, "values": {"electron_mass_mₑ": 24, "electron_masses_by_direction_mₑ": {"at 16° from the normal to the ac plane": 16, "at 14° from [101]": 30, "at 17° from [10−1]": 34}, "electron_density_of_states_mass_mₑ": 13, "effective_density_of_conduction_states_at_300_K_per_cm3": 1.2e+21, "conduction_bottom_at": "zone-boundary point k = (0.5, −0.5, 0)", "distance_to_the_next_conduction_band_eV": 0.0, "hole_mass_mₑ": "over 50", "hole_masses_by_direction_mₑ": {"at 3° from b": 19, "at 24° from [11−1]": "over 50", "at 12° from the normal to the ab plane": "over 50"}, "hole_density_of_states_mass_mₑ": 19, "effective_density_of_valence_states_at_300_K_per_cm3": 2.1e+21, "valence_top_at": "zone-boundary point k = (0, 0, 0.5)", "distance_to_the_next_valence_band_eV": 0.68}, "ground_state": {"method": "r²SCAN+rVV10", "program": "dft", "energy_above_hull_meV_per_atom": 131, "magnetic_order": "none"}, "notes_on_the_results": {"notes": ["Holes, whose edge lies at the zone-boundary point k = (0, 0, 0.5): 19.3 mₑ at 3° from b, 180 at 24° from [11−1] and 600 at 12° from the normal to the ab plane, with a harmonic mean of 51. Their density-of-states mass, with all bands and valleys, is 19.2 mₑ. At the edge's own wavevector, the next band lies 0.82 eV lower. Among the states within 0.1 eV of the edge, that vertical distance falls to about 0.68 eV.", "HSE06 puts the valence top at Γ, so the holes' masses may differ from these.", "The remaining notes are on the crystal's structure and ground state.", "Its volume ends 7% smaller than in the measured structure from which it began. The calculation leaves out thermal and zero-point expansion."], "on_the_method": {"known_error": "We have no test on crystals of molecules or on bands as narrow as its electrons' and holes', whose masses depend strongly on the functional, and whose real carriers often hop as small polarons."}}, "run_times": {"this_property": ["r²SCAN+rVV10 single point with band energies, 6 runs (49 atoms, 3×3×3 k-mesh): from 8 s (bands at 2 k-points) to 30 s (bands at 320 k-points) on 16 vCPUs (AMD EPYC), summing to 2.0 min.", "BoltzTraP2, band interpolation and Boltzmann transport (49 atoms, 4 bands, 416 irreducible k-points): 7 s on 4 vCPUs (AMD EPYC).", "Together these used 33 vCPU-minutes."]}}